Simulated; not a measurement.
{"formula": "K2(OH)Br", "space_group": "P2_1/m", "property": "point defect", "of": {"defect": "O vacancy"}, "method": {"name": "DD-RSH-CAM supercell at one k-point, with the atoms held where r²SCAN left them after a search in PBEsol, and corrected for its size", "program": "VASP 6.6.1, with our DFT code for the band gap and the permittivities, and pydefect 0.10.1 for the correction", "known_error": "Seven anion vacancies' levels were 0.2 eV from measured ones on average."}, "notes": ["Charges from +2 to 0 were calculated, in a supercell of 50 atoms whose images lie 10.0 Å apart. There, at one mean-value k-point, away from Γ, VASP relaxed seven defect structures with PBEsol, and then, with r²SCAN, the best at each charge that the defect held. A relaxation stops, often at its first step in the second functional, once it is predicted to gain under 4 meV more in the first or 8 meV in the second, and that gain is counted. One that runs out of steps may have up to 50 meV left. The size correction (after Kumagai and Oba) uses a static permittivity of 5.4 to 6.2 by axis.", "In our tests on nine oxides of Zn, Cd or main-group metals, DD-RSH-CAM's gap was always wider than the measured one, by 0.7 eV on average. So this gap may be too wide, and levels may lie nearer one edge or both than is given.", "The remaining notes are on the crystal's structure and ground state.", "The gap in r²SCAN is typically 20 to 30% too narrow, by our tests."], "caution": "Some of these results are doubtful; see the notes after them.", "structure": {"cell": {"a": 6.71, "b": 4.248, "c": 8.47, "beta": 108.15}, "sites": [["K", "2e", 0.205, 0.25, 0.3818], ["K", "2e", 0.2098, 0.25, 0.966], ["O", "2e", 0.8135, 0.25, 0.8281], ["H", "2e", 0.6622, 0.25, 0.7887], ["Br", "2e", 0.6784, 0.25, 0.3]], "relaxed_in": "r²SCAN", "starting_structure": "a calculated one from the Materials Project"}, "values": {"host_band_gap_eV": 7.72, "stable_charges": [2, 0], "further_charges_may_be_stable": true, "transition_levels": [{"charges": "+2/0", "above_valence_band_eV": 3.51, "below_conduction_band_eV": 4.21}]}, "ground_state": {"method": "r²SCAN", "program": "our DFT code", "energy_above_hull_meV_per_atom": 3, "magnetic_order": "none"}, "notes_on_the_results": {"notes": ["VASP then ran DD-RSH-CAM on three of the defect's structures and on the perfect cell, with the atoms held. Those are the states that were stable in r²SCAN or might become so, and the hybrid hasn't tested any other charge. The valence-band top is the perfect cell's highest level, moved by r²SCAN's step from its k-point to the true top, and the gap of 7.7 eV is DD-RSH-CAM's by our DFT code. DD-RSH-CAM's share of exact exchange falls from 100% at short range to 42% at long range, which is the inverse of the crystal's electronic permittivity, and is half way between at 0.4 Å.", "As the Fermi level rises through the gap, the defect's charge goes from +2 to 0. (+2/0) lies 3.51 eV above the valence-band top and 4.21 eV below the conduction-band bottom. It takes more than one electron at once (negative U), and there the charge +1 lies 0.60 eV higher. No negative state was found to be stable in the gap.", "Counting from the valence-band top, the study from r²SCAN's energies, in HSE06's gap of 5.2 eV, has (+2/0) at 1.64 eV. That puts (+2/0) 3.53 eV below HSE06's conduction-band bottom.", "At a charge of +2, one H atom nearby moves 1.9 Å away from the site, and then has 2 Br at 1.70 to 1.73 Å. At a charge of 0, one H atom nearby moves 1.2 Å, into the empty site, and then has 5 K at 2.61 to 2.82 Å.", "At a charge of +2, DD-RSH-CAM leaves a force of 1.1 eV/Å, net of any in the perfect cell, on an atom, so that state might gain up to some tenths of an eV by relaxing.", "No run was made at a negative charge, since the search stops where PBEsol shows no level of the defect's own for more electrons, so such a state isn't ruled out.", "At a charge of 0 it has in effect become H on O's site beside a vacancy of H. No barrier to that change was calculated, so a plain vacancy may persist, with other levels. Only the nearest neighbours are listed, so longer bonds may be left out."]}, "run_times": {"this_property": ["Our DFT code, r²SCAN DFPT permittivity and Born charges with their ground state (10 atoms, 36 k-points, further k-points of its own for the field's response): 11 s on 16 vCPUs (AMD EPYC).", "Our DFT code, RPA@r²SCAN dielectric matrix at one q-point with its ground state (10 atoms, 2 k-points, 957 empty bands, 150 eV screening cutoff): 18 s on 16 vCPUs (Intel Xeon).", "Our DFT code, DD-RSH-CAM single point (10 atoms, 30 k-points): 19 s on 16 vCPUs (Intel Xeon).", "Our DFT code, DD-RSH-CAM's screened stand-in single point with band energies (10 atoms, 30 k-points, bands at 3 k-points): 32 s on 16 vCPUs (Intel Xeon).", "Our DFT code, r²SCAN single point (10 atoms, 36 k-points): 10 s on 4 vCPUs (Intel Xeon).", "Our DFT code, HSE06 single point with band energies (10 atoms, 30 k-points, bands at 3 k-points): 43 s on 16 vCPUs (Intel Xeon).", "Our DFT code, r²SCAN single point with band energies (10 atoms, 96 k-points, bands at 4 k-points): 13 s on 4 vCPUs (Intel Xeon).", "Our DFT code, r²SCAN DFPT Γ-point phonons, permittivity and Born charges with their ground state (10 atoms, 36 k-points, further k-points of its own for the field's response): 19 s on 16 vCPUs (AMD EPYC).", "pydefect, finite-size charge corrections, 9 runs: 2 to 3 s each on 4 vCPUs, summing to 19 s.", "Its runs, timed or not, include those on the perfect crystal, and the semilocal search for the defect's structures."]}}